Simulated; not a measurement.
{"defect": "a dangling bond on N, backed by three Ga", "passivant": "S in place of the N", "place": "1.2 Å into the GaN from interface 2, the N face, (000-1), of GaN under HfO₂", "stack": "HfO₂ on GaN(0001)", "series": ["one dangling bond's passivants (at H167, a dangling bond on N, backed by three Ga) in a stack of HfO₂ on GaN(0001), by the passivant"], "model": "The clean cell has 263 atoms and is 11.5 × 11.5 Å in the plane. It repeats 13 Å of GaN and 10 Å of amorphous HfO₂, with no vacuum. The cell is a periodic stack of 13 Å of GaN(0001), at its own r²SCAN lattice in the plane, and 10 Å of amorphous HfO₂, of about 9.7 g/cm³. The channel's two faces have 14 Ga–O, 12 N–Hf, 3 N–H and 1 Ga–H bonds. The film has just enough oxygen to close every shell. The learned potentials NEP89 and PET-MAD melted the film and cooled it over about 110 ps, with restraints that kept the faces' chosen bonds, the layers and a small dipole, and kept it from crystallising. It was chosen from several such quenches for a clean gap and a weak field in the channel, in r²SCAN. r²SCAN made and undid 12 defects in it, to let it settle, and relaxed its atoms and its period. A real interface has many local structures, and this is only one model.", "method": "Plane-wave PAW DFT in our DFT code, with waves that fade out about a cutoff of 510 eV and end at 561, the one k-point (¼, ¼, ¼) and 0.01 eV of Gaussian smearing. The meta-GGA r²SCAN and the screened hybrid HSE06 each relaxed all the atoms, at a fixed lattice. The learned potential PET-MAD, which knows no charge, relaxed 12 starts of the bare defect and 17 with the passivant, and proposed their forms. Rough neutral single points, and then the relaxed states' orbitals, suggested which charges could be stable with the Fermi level between about -0.7 and 4.8 eV on HSE06's scale below. No charge past ±4 was tried, nor past ±2 in a cell that differs from the clean one only by an O atom or an added H. r²SCAN relaxed the likeliest forms, and any that were built by rule, with the charge +1, 0 or −1 when bare and +2, +1 or 0 with the passivant. HSE06 relaxed the lowest of them, and further starts. Each charge's lowest state was then solved again with a free spin and a search for lower electronic states. A charge counts only if it stays at the defect, and its periodic images are removed by this study's own solution of Komsa and Pasquarello's model for layered dielectrics. The single points are only of the charges that HSE06 holds. So small a cell can't show a shallow level. A layer's band edges are calculated apart, in the same functional on a k-mesh, and lined up by the potential at its inner atoms. They are the bulk material's, and lack a thin layer's confinement, though a monolayer's are those of the lone sheet. A crystal's have r²SCAN's shift from spin–orbit coupling, which nothing else has, and a glass's lie in the tails of its bands. No energy has vibrations or temperature.", "known_errors": "Against 10 measured activation energies of H₂'s reaction with dangling bonds and of the H's loss, with zero-point terms, HSE06 was 0.35 eV off on average (16% of their size). That missed our marks, but beat predicting no change between like cases. The others' mean misses were: HISS 0.36 eV (17%), r²SCAN 0.39 eV (18%). At the Si and Ge of a channel, its barriers counted from H₂ in the gas were on average 0.33 eV too low (21%), and its energies to free an H atom 0.48 eV too high (18%). Some of the measured barriers count from H₂ dissolved in the oxide, which could move that first error by 0.1 eV (6%) either way. Those are all in Si, SiGe, SiC or SiO₂, and no other material's, passivant's or step's energy was checked. r²SCAN's anharmonic X–H stretches were on average 2.6% from 12 measured ones, some of them on free surfaces. That failed our check, as it did no better between like cases than predicting no change. Against 10 measured levels of dangling bonds at Si and SiC under SiO₂, HSE06 was 0.58 eV off on average (28% of the gap). That failed our check, as it did no better between like cases than predicting no change. On Si its +1/0 levels were on average 0.31 eV too low (28%), and its 0/−1 levels 0.13 eV too high (12%). On SiC those of a C adatom over a second-layer C, which may not be the measured centre, were 2.01 eV too high (62%). On the hollow site, which was tried afterwards, its +1/0 level was 0.43 eV too low (13%), and its 0/−1 level 0.92 eV too high (28%). Against 46 measured levels of main-group defects in bulk crystals, placed in the middle of such stacks' channels, HSE06 gave a value for 43, and was 0.13 eV off on average (7% of the gap). That missed our marks, but beat predicting no change between like cases. Against 24 measured levels of transition metals placed likewise, HSE06 was 0.18 eV off on average (13% of the gap). That passed our check. Against 9 measured levels in insulators, which are less surely assigned, HSE06 gave a value for 7, and was 0.54 eV off on average (8% of the insulator's calculated gap), mostly too low. That missed our marks, but beat predicting no change between like cases. Against 36 measured valence offsets at insulators, HSE06 was 0.73 eV off on average (36% of their size), mostly too low. That missed our marks, but beat predicting no change between like cases. HSE06's isotropic hyperfine couplings were a median of 22% from 9 measured ones. That missed our marks, but beat predicting no change between like cases. This stack's HSE06 barrier for holes from GaN into amorphous HfO₂, at its (0001) face, is 0.45 eV (75%) over the median of 5 laboratories' measurements, which span 1.1 eV. This stack's HSE06 barrier for holes from GaN into amorphous HfO₂, at its (000-1) face, is 0.71 eV (51%) under one laboratory's measurement. A 4×4 k-mesh moved r²SCAN's formation energies of seven defects by up to 0.03 eV (about 1%) in a stack on Si that is 12 Å wide, and a Si vacancy's by 0.18 eV (about 5%) in one of 11 Å. The search for forms had one round unless the method says two, and it can miss a lower one, above all in a glass. After one round, a harder search put some charge over 0.1 eV lower in r²SCAN in 18 of 70 random defects, by 0.55 eV on average (19% of those formation energies) and up to 1.3. After two, a third round did so in 8 of 50 others, by 0.47 eV on average (23% of those formation energies) and up to 1.0. A state with fewer than two unpaired electrons had our DFT code's light search for lower electronic states, and its standard one lowered none of 180 such states. In 139 defects, VASP's r²SCAN levels on the same structures differed by 0.02 eV on average (0.8% of the first layer's HSE06 gap). In 73 cases drawn at random, a wider search from another seed found a passivated form over 0.1 eV lower in r²SCAN for 21, by up to 3.44 eV (74% of its binding energy). In 69 cases, VASP's r²SCAN binding energy on the same structures differed by 0.03 eV on average (0.5%).", "notes": ["With the passivant: Other charges were tried only in r²SCAN, which gave none that HSE06 took up. This cell can't show a shallow level."], "conventions": "Edges, levels and orbitals count from each functional's own valence edge of GaN, where that layer comes nearest to the bare defect. A built-in field makes that edge vary with depth, which moves any energy that changes the charge. A binding energy is what it takes to remove the passivant, and a reaction energy is negative where passivation gives energy off. A solid element has its r²SCAN structure, a dense k-mesh, and no spin unless it's Cr, Mn, Fe, Co or Ni. An energy at an edge or at mid-gap has the Fermi level there in GaN, and each defect in its lowest held charge. Atoms keep their numbers in the clean stack, added ones follow those, and z runs across the layers. Each near atom is at its periodic image nearest the defect, so a bond may cross the cell's edge. An IAO charge is an atom's charge in our DFT code's intrinsic atomic orbitals.", "band_edges_eV": {"HSE06": {"GaN": {"valence": 0.0, "conduction": 3.21}, "amorphous HfO₂": {"valence": -0.67, "conduction": 4.88}}, "HISS": {"GaN": {"valence": 0.0, "conduction": 4.06}, "amorphous HfO₂": {"valence": -0.82, "conduction": 5.53}}, "TASK": {"GaN": {"valence": 0.0, "conduction": 3.11}, "amorphous HfO₂": {"valence": -0.54, "conduction": 4.77}}, "r²SCAN": {"GaN": {"valence": 0.0, "conduction": 2.36}, "amorphous HfO₂": {"valence": -0.48, "conduction": 3.96}}, "G₀W₀ from HSE06, in the bulk crystal, on HSE06's scale, with no like correction to the defect's levels": {"known_error": "G₀W₀'s edges aren't shown to be better than the hybrids'. It has no vertex terms or vibrations, its gap of Si is 1.41 eV, or 26% over the 1.12 measured at room temperature, and a start from r²SCAN made seven crystals' gaps 6 to 15% narrower.", "GaN": {"valence": -0.8, "conduction": 3.11}}}, "reaction_energy_at_mid-gap_eV": {"exchanging atoms with orthorhombic S₈ and N₂ molecules": {"HSE06": -1.04, "HISS": -1.21, "r²SCAN": -0.75}}, "effect on the gap of GaN": {"bare, it has a deep level in the gap; with the passivant, it is neutral across the gap": ["HSE06", "HISS", "r²SCAN"]}, "lowest_held_charges_as_the_Fermi_level_rises_through_that_gap": {"bare": {"HSE06": ["0", "−1"], "HISS": ["0", "−1"], "TASK": ["0", "−1"], "r²SCAN": ["0", "−1"]}, "passivated": {"HSE06": ["0"], "HISS": ["0"], "r²SCAN": ["0"]}}, "charge_transition_levels_eV": {"bare": {"0/−1": {"HSE06": 0.71, "HISS": 1.21, "TASK": 0.17, "r²SCAN": 0.21}}, "passivated": "No deep level was found."}, "agreement_of_the_functionals": {"all_give_the_reaction_with_the_elements_one_sign": true, "all_give_one_effect_on_the_gap": true}, "bare_at_mid-gap_in_HSE06": [{"charge": "−1", "net_spin_moment_mu_B": 0, "atoms": [{"atom": "N11", "bonds_angstrom": {"Ga25": 1.903, "Ga29": 1.912, "Ga26": 1.92, "Hf230": 2.614}, "bond_angles_degrees": [84.9, 86.0, 106.0, 107.9, 113.5, 156.2], "iao_charge": -0.92, "iao_charge_in_the_clean_stack": -0.84}], "new_bonds_angstrom": {"N11–Hf230": 2.61}, "largest_move_of_a_host_atom_angstrom": {"within 5 Å": 0.25, "beyond": 0.12}, "included_correction_for_periodic_images_eV": 0.07}], "passivated_in_HSE06": [{"charge": "0", "net_spin_moment_mu_B": 0, "atoms": [{"atom": "S264", "bonds_angstrom": {"Ga25": 2.261, "Ga26": 2.277, "Ga29": 2.277, "Hf230": 2.787}, "bond_angles_degrees": [82.0, 82.1, 101.2, 101.5, 104.7, 171.5], "iao_charge": -0.24}], "new_bonds_angstrom": {"Ga25–S264": 2.26, "Ga26–S264": 2.28, "Ga29–S264": 2.28, "Hf230–S264": 2.79}, "largest_move_of_a_host_atom_angstrom": {"within 5 Å": 0.22, "beyond": 0.2}, "included_correction_for_periodic_images_eV": 0.0, "near_atoms_angstrom": {"S264": [0.0, 0.0, 0.0], "Ga25": [-0.46, -2.01, 0.94], "Ga26": [-1.49, 1.34, 1.08], "Ga29": [2.01, 0.5, 0.94], "Hf230": [1.6, -1.57, -1.66], "O251": [-1.63, 1.03, -2.2], "O225": [1.89, 0.37, -2.27], "O169": [-0.43, -2.19, -2.08], "N13": [3.06, -0.92, 0.25], "N7": [-2.21, -2.31, 0.19], "N14": [2.28, 2.26, 0.19], "N12": [-1.01, 3.05, 0.31], "N10": [0.97, -3.08, 0.18], "N8": [-3.14, 0.78, 0.23], "Hf215": [-2.17, -1.08, -2.16], "N44": [1.81, 0.46, 2.88], "N40": [-0.41, -1.85, 2.88]}}], "charges_tried_and_not_held_with_the_passivant": {"r²SCAN": {"+2": "a hole lay in the stack's own filled states, wholly or in part", "+1": "the charge or a change of bonds went elsewhere in the stack"}}, "run_times": ["r²SCAN relaxation in our DFT code, 6 runs (262 to 263 atoms): 152 to 911 s each on 16 vCPUs (AMD EPYC, AMD EPYC 9R45, Intel Xeon).", "search of the defect's forms with the learned potential PET-MAD, 2 runs (262 atoms): 167 to 201 s each on 16 vCPUs (AMD EPYC, Intel Xeon).", "r²SCAN single point with a search for lower states in our DFT code, 3 runs (262 to 263 atoms): 182 to 745 s each on 32 vCPUs (AMD EPYC, Intel Xeon).", "r²SCAN rough single points on the proposed forms in our DFT code, 3 runs (262 atoms): 231 to 255 s each on 16 vCPUs (AMD EPYC 9755, Intel Xeon).", "HSE06 relaxation in our DFT code (263 atoms): 33 s on one H200.", "HSE06 single point with a search for lower states in our DFT code (263 atoms): 1,140 s on 32 vCPUs (AMD EPYC).", "HSE06 relaxation in our DFT code, 2 runs (262 atoms): 430 to 1,638 s each on 32 vCPUs (AMD EPYC 9755, Intel Xeon).", "HSE06 relaxation in our DFT code, 2 runs (262 atoms): 21 to 36 s each on one H100.", "HSE06 single point with a search for lower states in our DFT code, 3 runs (262 atoms): 60 to 62 s each on one H100.", "HISS single point with a search for lower states in our DFT code, 3 runs (262 atoms): 75 to 79 s each on one H100.", "HISS single point with a search for lower states in our DFT code (263 atoms): 1,463 s on 32 vCPUs (AMD EPYC).", "TASK single point with a search for lower states in our DFT code, 2 runs (262 atoms): 18 to 19 s each on one H100.", "TASK single point with a search for lower states in our DFT code (263 atoms): 170 s on 32 vCPUs (AMD EPYC).", "r²SCAN relaxation in our DFT code, 3 runs (262 atoms): 15 to 42 s each on one H100.", "r²SCAN single point with a search for lower states in our DFT code (262 atoms): 18 s on one H100."]}